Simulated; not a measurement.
{"formula": "BaSnS2", "space_group": "Pnma", "property": "orbital make-up of the electronic states", "method": {"name": "r²SCAN+rVV10, with Löwdin's projections of the states", "program": "our DFT code", "known_error": "In our tests on 61 crystals, our DFT code and VASP agreed within 0.05 eV on a centre and 1 point on a share nine times in ten, but another choice of orbitals often changes a share by 10 to 60% of itself, and typically moves a centre by 0.1 eV, or by 0.3 for an early metal's d and 0.7 for a metal's p."}, "notes": ["Our DFT code projects the states on free atoms' orbitals, made orthogonal by Löwdin's method, and our own script averages over energy, so counts and shares are approximate.", "A shell's centre is the mean energy of the middle 80% of its filled states, over all its element's atoms, and its marks are the means around their 10% and 90% points. Its count includes its share of the bonds, so a formally empty shell has one too.", "Energies are from the valence-band top, and states are counted down to −17 eV. A shell may have gaps between its marks, so its centre is a mean and needn't be a level. Weight in a distant band can pull a mark far out, and the centre too.", "The shares of the highest filled and the lowest empty state are means over any states that are degenerate with them. Those within 0.3 eV can differ, since a flatter band nearby can outweigh that state.", "The rest of the states lies in shells that aren't named, such as most elements' outer s, or in no orbital, as between the atoms. Most metals' empty p shells aren't projected on, so their neighbours' counts and shares take in part of that weight.", "The empty d shell of Ba is projected on for the shares, and not for the counts.", "The d shell of Ba is wide enough to take in part of the neighbours' states, so its weight in the filled states can be too high.", "These states are calculated without spin–orbit coupling, which would split Ba 5p and Sn 5p.", "The remaining notes are on the crystal's structure and ground state.", "The gap in r²SCAN+rVV10 is typically 20 to 30% too narrow, by our tests."], "structure": {"cell": {"a": 8.199, "b": 4.01, "c": 14.513}, "sites": [["Ba", "4c", 0.0901, 0.25, 0.1574], ["Sn", "4c", 0.3515, 0.25, 0.9146], ["S", "4c", 0.1782, 0.25, 0.7694], ["S", "4c", 0.3087, 0.25, 0.4929]], "relaxed_in": "r²SCAN+rVV10", "starting_structure": "a calculated one from the Open Quantum Materials Database"}, "values": {"filled_shells": {"Ba 5p": {"electrons_per_atom": 6.0, "centre_eV": -12.63, "lower_mark_eV": -13.5, "upper_mark_eV": -11.6}, "Sn 5s": {"electrons_per_atom": 1.8, "centre_eV": -5.52, "lower_mark_eV": -9.8, "upper_mark_eV": -0.7}, "Sn 5p": {"electrons_per_atom": 1.9, "centre_eV": null, "lower_mark_eV": null, "upper_mark_eV": -0.7}, "S 3p": {"electrons_per_atom": 5.0, "centre_eV": -2.32, "lower_mark_eV": -4.7, "upper_mark_eV": -1.0}}, "shares_within_0.3_eV_of_the_valence_band_top_percent": {"S 3p": 63, "Sn 5p": 16, "Sn 5s": 16, "Ba 5d": 3, "the rest": 2}, "shares_within_0.3_eV_of_the_conduction_band_bottom_percent": {"Sn 5p": 43, "Ba 5d": 24, "S 3p": 17, "Sn 5s": 2, "the rest": 13}, "shares_of_the_highest_filled_state_percent": {"S 3p": 54, "Sn 5s": 24, "Sn 5p": 20, "Ba 5d": 1, "the rest": 2}, "shares_of_the_lowest_empty_state_percent": {"Sn 5p": 49, "Ba 5d": 21, "S 3p": 10, "Sn 5s": 3, "the rest": 17}}, "ground_state": {"method": "r²SCAN+rVV10", "program": "our DFT code", "energy_above_hull_meV_per_atom": 59, "magnetic_order": "none"}, "notes_on_the_results": {"notes": ["Part of Sn 5p lies far down, among the s bands, which pull its lower mark down to −12.1 eV, and can pull its centre too, which comes out at −3.66 eV, so neither is given as a value.", "The highest energy at which Ba 5p holds most of the states is −12.16 eV, with no empty range between that and the next filled states.", "The remaining notes are on the crystal's structure and ground state.", "The crystal lies 59 meV per atom above another structure of this formula, a measured one (COD 2106986) in space group P2_1/c."]}, "run_times": {"this_property": ["Our DFT code, r²SCAN+rVV10 single point with density of states, 2 runs (16 atoms, 54 k-points, 392-point k-mesh for the density of states): 31 to 35 s each on 16 vCPUs (AMD EPYC).", "Of these, the runs added for the analysis of the shells (methods run: r²SCAN+rVV10) used 8.3 vCPU-minutes.", "Of these, the runs added for the analysis of the band edges (methods run: r²SCAN+rVV10) used 9.3 vCPU-minutes.", "A calculation may also rest on runs that weren't added for it."]}}